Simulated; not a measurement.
{"formula": "C10H8CdN2O4S", "space_group": "P-42_1m", "property": "Seebeck coefficient against doping and temperature", "of": {"carriers": "holes"}, "method": {"name": "Boltzmann equation at a constant relaxation time, on HSE06's bands with spin–orbit coupling, as our own script fitted them to its levels and r²SCAN's", "program": "The DFT code and BoltzTraP2 26.3.1", "known_error": "In our only tests with gaps over 1 eV in r²SCAN, on three oxides and TiCoSb, whose gaps reach 2.2 eV, it fell short of all 14 measured coefficients, typically by a third. Our checks add no k-points between the lines that a note describes, so a value can occasionally be off by several times what they show, above all where many bands cross near an edge, as in a supercell."}, "notes": ["Each mass is that of one parabolic band with as many holes and the same conductivity or Seebeck coefficient.", "While one sign of carrier conducts, the coefficient depends on how the relaxation time changes with energy, and not on its length. The second set of values has scattering in proportion to the density of states, which in doped crystals missed measurements by more, nearly always falling short, and sometimes had the wrong sign.", "The highest power factor is sought among the dopings of 10¹⁷ to 10²¹ per cm³ that give the coefficient the carriers' own sign, and leave the Fermi level within 0.5 eV of the gap.", "Doping only moves the Fermi level in the static crystal's bands, which is crude at 10²¹ per cm³. Phonon drag and polarons are left out, and whether the crystal can be so doped or so heated isn't calculated.", "The remaining notes are on the crystal's structure and ground state.", "The gap in r²SCAN+rVV10 is typically 20 to 30% too narrow, by our tests."], "caution": "Some of these results are doubtful; see the notes after them.", "values": {"net_doping_per_cm3": [1e+18, 1e+19, 1e+20, 1e+21], "seebeck_coefficient_microvolt_per_K": {"300 K": [627, 429, 231, 59], "600 K": [694, 496, 298, 110], "900 K": [735, 537, 339, 145]}, "seebeck_coefficient_with_scattering_by_density_of_states_microvolt_per_K": {"300 K": [607, 409, 209, 15], "600 K": [665, 467, 268, 79], "900 K": [709, 510, 312, 121]}, "seebeck_coefficient_by_axis_microvolt_per_K": {"a": {"300 K": [627, 429, 231, 59], "600 K": [694, 496, 298, 110], "900 K": [735, 537, 339, 145]}, "c": {"300 K": [null, null, null, null], "600 K": [null, null, null, null], "900 K": [null, null, null, null]}}, "conductivity_over_relaxation_time_1e18_per_ohm_m_s": {"300 K": [0.015, 0.15, 1.4, 10], "600 K": [0.01, 0.1, 1.0, 7.6], "900 K": [0.0074, 0.073, 0.72, 5.8]}, "conductivity_over_relaxation_time_by_axis_1e18_per_ohm_m_s": {"a": {"300 K": [0.022, 0.22, 2.2, 15], "600 K": [0.016, 0.16, 1.5, 11], "900 K": [0.011, 0.11, 1.1, 8.7]}, "c": {"300 K": [null, null, null, null], "600 K": [null, null, null, null], "900 K": [null, null, null, null]}}, "fermi_level_below_the_valence_band_top_eV": {"300 K": [-0.14, -0.08, -0.01, 0.09], "600 K": [-0.32, -0.21, -0.08, 0.07], "900 K": [-0.54, -0.36, -0.18, 0.03]}, "conductivity_mass_in_electron_masses": {"300 K": [1.9, 1.9, 2.0, 2.8], "600 K": [2.7, 2.7, 2.8, 3.7], "900 K": [3.8, 3.8, 3.9, 4.8]}, "seebeck_mass_in_electron_masses": {"300 K": [2.8, 2.8, 2.7, 2.0], "600 K": [2.4, 2.4, 2.3, 2.0], "900 K": [2.2, 2.2, 2.1, 1.9]}, "highest_power_factor_over_relaxation_time_1e10_W_per_m_K2_s": {"300 K": 8.3, "600 K": 12, "900 K": 13}, "doping_at_that_power_factor_per_cm3": {"300 K": 2e+20, "600 K": 4e+20, "900 K": 6e+20}, "seebeck_coefficient_at_that_power_factor_microvolt_per_K": {"300 K": 176, "600 K": 186, "900 K": 192}, "gap_of_these_bands_eV": 3.4}, "structure": {"cell": {"a": 6.857, "c": 11.794}, "sites": [["N", "2c", 0, 0.5, 0.155], ["N", "2c", 0, 0.5, 0.7564], ["H", "4e", 0.2127, 0.7127, 0.164], ["H", "4e", 0.2115, 0.7115, 0.7493], ["H", "4e", 0.2228, 0.7228, 0.3711], ["H", "4e", 0.2224, 0.7224, 0.5397], ["Cd", "2c", 0, 0.5, 0.9592], ["C", "2c", 0, 0.5, 0.3929], ["C", "2c", 0, 0.5, 0.5185], ["C", "4e", 0.1186, 0.6186, 0.2132], ["C", "4e", 0.1183, 0.6183, 0.6985], ["C", "4e", 0.1227, 0.6227, 0.3305], ["C", "4e", 0.1228, 0.6228, 0.5809], ["O", "8f", 0.0166, 0.8268, 0.9256], ["S", "2a", 0, 0, 0]], "relaxed_in": "r²SCAN+rVV10", "starting_structure": "a measured one from the Crystallography Open Database"}, "ground_state": {"method": "r²SCAN+rVV10", "program": "dft", "energy_above_hull_meV_per_atom": 237, "magnetic_order": "none"}, "notes_on_the_results": {"notes": ["The bands are r²SCAN's, corrected by a fit to HSE06's own levels at 34 k-points. Near the edges the fit misses a point that is left out of it by about 1 meV, on average.", "The bands have a gap of 3.40 eV, against a gap of 2.23 eV in r²SCAN with spin–orbit coupling.", "Within 0.3 eV of their top, the valence bands have maxima at A (one valley, shared by 2 bands) and at Γ (one valley, in one spin–orbit branch, 0.21 eV lower). Valleys with a barrier of under 15 meV between them count as one. Where the coupling parts the spins, a valley that is named for a point may lie beside it. Where two bands cross, the interpolation can make the crossing look like a valley.", "The sums count the calculated bands' states within 1.2 eV of the band edges, with BoltzTraP2's limit on the Fermi function's argument (fd._FD_XMAX) set to 60. For the second set, our script finds the mean squared velocity at each energy in bins of 0.005 meV, on up to eight randomly shifted k-meshes.", "BoltzTraP2 interpolated the bands from 153 k-points that symmetry leaves distinct, and misses further points near the edges by about 1 meV. The crystal's lattice planes lie up to 11.8 Å apart, so each k-point near a band edge was put on a line of 16 across the zone, at right angles to those planes. As a check, the sums were repeated with lines of half as many, and with a Fourier series that is smoother from one line to the next, each time with other random shifts. That changes the given tables of Seebeck coefficients and conductivities by 1% or less, with a coefficient's size taken as at least 86 μV/K and at most 500. The values along an axis are null wherever it conducts under 2% as well as the best, since the fit's errors of a few meV can exceed the bands' own dispersion along it.", "The values without an axis are for grains of all orientations side by side. It can conduct under 5% as well along c as it does at best, so the coefficient there is of little use."]}, "run_times": {"this_property": ["r²SCAN single point (52 atoms, 16 k-points): 25 s on 4 vCPUs (AMD EPYC).", "r²SCAN single point (52 atoms, 64 k-points): 18 s on 16 vCPUs (AMD EPYC).", "r²SCAN single point with band energies, 3 runs (52 atoms, 16 k-points): from 14 s (bands at 9 k-points) to 23 s (bands at 34 k-points) on 16 vCPUs (AMD EPYC), summing to 55 s.", "r²SCAN+SOC single point with band energies, 3 runs (52 atoms, 16 k-points): from 35 s (bands at 4 k-points) to 2.0 min (bands at 43 k-points) on 16 vCPUs (Intel Xeon), summing to 3.7 min.", "Gaussian-process model of a hybrid's correction to the bands, 3 runs: 1 to 2 s each on 4 vCPUs (AMD EPYC), summing to 5 s.", "HSE06+SOC single point with band energies, 4 runs (52 atoms, 8 k-points, light settings): from 4.5 min to 5.9 min (both of those: bands at 6 k-points) on 32 vCPUs (Intel Xeon), summing to 21 min.", "r²SCAN+SOC single point with band energies, 2 runs (52 atoms, 16 k-points): 1.9 min (bands at 62 k-points) and 2.1 min (bands at 63 k-points) on 16 vCPUs (Intel Xeon).", "BoltzTraP2, band interpolation and Boltzmann transport, 3 runs (52 atoms, 18 bands): from 9 s (85 irreducible k-points) to 15 s (153 irreducible k-points) on 4 vCPUs (AMD EPYC), summing to 36 s.", "BoltzTraP2, band interpolation and search for valleys (52 atoms, 18 bands, 34 irreducible k-points): 2 s on 4 vCPUs (AMD EPYC).", "Together these used 13 vCPU-hours."]}}